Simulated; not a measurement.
{"reaction": "[TiO(H₂O)₅]²⁺ + C₆H₆O₂ ⇌ [Ti(C₆H₅O₂)(OH)(H₂O)₄]²⁺ + H₂O", "what": "Exchange of hydroxide, oxide or water for C₆H₆O₂, to give Ti(IV) with 1 × catecholate, at a net charge of +2", "ligand": {"name": "catecholate", "as_a_neutral_molecule": "C₆H₆O₂", "SMILES_without_its_movable_protons,_and_with_its_donors_numbered": "[O-:1]c1ccccc1[O-:2]"}, "about": "An equilibrium in water at 25 °C and infinite dilution, of the sort that decides what wet etches, cleans and polishes dissolve and keep in solution. A complex here has one central atom, and is given in its lowest form found, with whatever number of bound waters that has. Ions and ligands are crossed to fill series, so many of these species would really precipitate, polymerise or react further, or form too slowly to be seen, and none of that is considered.", "series": ["Exchange of hydroxide, oxide or water for C₆H₆O₂, to give M(IV) with 1 × catecholate, at a net charge of +2", "Exchange of hydroxide, oxide or water for L, with a charge of 0, to give Ti(IV) with 1 × L, at a net charge of +2", "Exchange of hydroxide, oxide or water for C₆H₆O₂, to give Ti(IV) with n × catecholate, at a net charge of +2", "Exchange of hydroxide, oxide or water for C₆H₆O₂, to give Ti(IV) with 1 × catecholate, at a net charge of q"], "method": {"solvent": "There are two models of the water, both inside a continuum. The fuller one gives each solute 12 explicit outer waters, beyond any that are bound to its centre. The other has no outer waters. The continuum has no hydrogen bonds, and hydrates small or highly charged ions too weakly, so without outer waters a reaction that neutralises charge is often too favourable by many powers of ten.", "structures": "The learned potential OrbMol-v2, with a cheap continuum and corrections from DFT, searched the number of bound waters, the donors, the protons' places, the shape and the conformation. The lowest forms were then relaxed in B3LYP-D4 by PySCF, in C-PCM water with SMD's radii, with def2-SVP on H to F, def2-TZVP on heavier atoms (less the main groups' f functions), and diffuse functions on N, chalcogens and halogens. They were ranked by their free energy in ωB97M-V, the main method, less 8 kJ/mol for each bound water, which is our estimate of its gain from outer waters. The lowest was given outer waters, as were any close second and any likely form with one or two more bound waters, which may last only among outer ones. The lowest of those was then taken, by that method and the potential's vibrations, or by DFT's own where those were in doubt. It's used in every method. The model with no outer waters uses the form from which that cluster was begun, which needn't be its own lowest. Except under its clusters, a species is described below as it is with no outer waters.", "outer_waters": "The learned potential searched about 250 arrangements of the outer waters on that form, and B3LYP-D4 relaxed the whole of the likeliest cluster in which the solute keeps its protons and ligands. Its vibrations are from one-sided differences of DFT's forces, less the potential's estimate of their anharmonic error. A solute X has the chemical potential of X(H₂O)₁₂, less that of (H₂O)₁₂ at a twelfth of the liquid's concentration. One minimum so stands for the liquid's many arrangements. Bound waters may come off as it relaxes, which leaves more than 12 outer ones, and those further ones are subtracted at water's own chemical potential. The solute's conformation isn't searched again among the waters, so it may keep an inner hydrogen bond that they would really open. A free ligand, or an ion with only water's ligands, usually has the mean of two or three independent searches. Any CCSD(T) value with outer waters is ωB97M-V's, plus what CCSD(T) changes in the reaction without them, in which each proton is for this counted as H₃O⁺ less H₂O. There is none if a species has another form among the waters.", "free_energies": "All methods share the terms for nuclear motion: a rigid rotor with B3LYP-D4's unscaled harmonic vibrations, from differences of its forces, with Grimme's free-rotor entropy for modes under about 100 cm⁻¹. Small imaginary wavenumbers, which waters' nearly free turns often give, count as real. The terms include the spin's multiplicity and the symmetry number, which for a complex and its clusters is that of its donors on the nearest ideal polyhedron, halved if it's chiral and its ligand isn't. A linear complex has the whole molecule's, if that is larger. Other forms, conformers and orbital degeneracy aren't counted. Solutes are at 1 mol/L, and water is the pure liquid.", "stand_ins": "So it searched again, with a closed-shell element standing in for the centre, for the outer waters of [TiO(H₂O)₅]²⁺, and for the outer waters of [Ti(C₆H₅O₂)(OH)(H₂O)₄]²⁺. DFT relaxed both results with the real element, and the second was taken if it was clearly lower or a new form.", "energies": "Final energies are single points by PySCF, in the def2-TZVPD basis with density fitting, in SMD's continuum of water at 25 °C, with SMD18's radii for Br and I and at least 2 Å for each metal. Elements past Kr have def2's scalar-relativistic core potentials, and there is no other relativity, no spin–orbit coupling and no counterpoise correction. The second continuum is C-PCM, with 1.2 times the van der Waals radii (1.32 Å for H, and at least 2.4 Å for metals) and no surface tensions. The values in a vacuum are on the same structures. There most ions with two or more negative charges don't bind their last electrons, which only the basis holds in.", "water": "With outer waters, a water molecule's chemical potential is the step from (H₂O)₁₂ to (H₂O)₁₃, by the means of about 16 searches of each. Without them, it's that of one molecule in the continuum, at 55.34 mol/L.", "properties": "Charges, spins and Wiberg's bond orders are of ωB97M-V's orbitals in SMD, in intrinsic atomic orbitals that are built on the free atoms' Hartree–Fock orbitals. The frontier levels are that calculation's too, where the lowest empty one is often a diffuse state, and the dipole is about the centre of mass.", "tests": "Of 464 species that were searched again with twice the starts, 13 came out over 14 kJ/mol lower with outer waters, which is 2.5 powers of ten in a constant, and 13 as much higher. The largest fall was 25 kJ/mol. Of 925 searches of outer waters on ions that had several, 1 ended over 25 kJ/mol above their middle one, or the lower of two. Such a stray is left out, but wouldn't be noticed in a complex with a ligand, which nearly always has only one. In 189 reactions with no outer waters, ωB97M-V/def2-QZVPPD was 2.9 kJ/mol from the main method on average (4.2% of their free energies' mean size). In 189 reactions with no outer waters, ωB97M-V by Psi4 was 0.9 kJ/mol from the main method on average (1.3% of their free energies' mean size).", "runs": "The runs below include those on rival forms, whose warnings needn't apply to the forms that are used."}, "results": [{"model": "with 12 outer waters", "equation": "[TiO(H₂O)₅]²⁺ + C₆H₆O₂ ⇌ [Ti(C₆H₅O₂)(OH)(H₂O)₄]²⁺ + H₂O", "known_error": "We found too few measured constants of this sort to check it. As a rough guide, this is the check of our binding constants. Against 553 binding constants that were measured, or follow from measured constants, ωB97M-V's values with 12 outer waters were 2.5 powers of ten off on average (50% of their mean size), with a mean error of +1.8.", "scatter": "Independent searches of one solute's outer waters scatter by about 6 kJ/mol, which here is a standard deviation of about 1.4 in the value.", "log₁₀ K of exchange": {"ωB97M-V": -3.8, "PBE0-D3(BJ)": -1.3, "r²SCAN-D4": -0.7}, "agreement": "The 3 methods agree in sign, and span 3.1, or 82% of ωB97M-V's value. They share the structures and the model of the water, whose errors aren't in that spread."}, {"model": "with no outer waters", "equation": "[TiO(H₂O)₅]²⁺ + C₆H₆O₂ ⇌ [Ti(C₆H₅O₂)(OH)(H₂O)₄]²⁺ + H₂O", "known_error": "We found too few measured constants of this sort to check it. As a rough guide, this is the check of our binding constants. Against 553 binding constants that were measured, or follow from measured constants, ωB97M-V's values with no outer waters were 9.3 powers of ten off on average (185% of their mean size), with a mean error of +9.3.", "log₁₀ K of exchange": {"ωB97M-V": -3.2, "PBE0-D3(BJ)": -0.9, "r²SCAN-D4": 0.6, "LC-ωPBE-D3(BJ)": -4.1}, "agreement": "The 4 methods differ in sign, and span 4.7, or 147% of ωB97M-V's value. They share the structures and the model of the water, whose errors aren't in that spread.", "in_another_continuum": {"ωB97M-V in C-PCM": -3.2}}], "free_energy's_parts_kJ_per_mol": {"ωB97M-V energy in a vacuum": -99.9, "ωB97M-V SMD solvation": 84.2, "B3LYP-D4 nuclear motion, with spin and symmetry": 34.0, "total with no outer waters": 18.3, "ωB97M-V change to the model with outer waters": 3.7, "total with 12 outer waters": 22.0}, "second_search": {"about": "The species were searched again, with twice the starts and other random numbers, and their outer waters once more. The record's other values are the first search's.", "equation": "[TiO(H₂O)₅]²⁺ + C₆H₆O₂ ⇌ [TiO(C₆H₆O₂)(H₂O)₄]²⁺ + H₂O", "ωB97M-V's log₁₀ K of exchange": {"with 12 outer waters": -2.7, "with no outer waters": -4.8}, "ωB97M-V_free_energy_above_the_first_search's_form_with_no_outer_waters_kJ_per_mol": {"[TiO(H₂O)₅]²⁺": -0.3, "C₆H₆O₂": -0.1, "[Ti(C₆H₅O₂)(OH)(H₂O)₄]²⁺": 8.6}}, "species": [{"species": "[TiO(H₂O)₅]²⁺", "spin": "singlet", "coordination_number": 6, "shape": "octahedral", "opposite_each_other": ["H₂O and H₂O", "H₂O and H₂O", "H₂O and O"], "bonds_to_the_centre": [{"donor": "O", "B3LYP-D4_lengths_Å": [1.616], "ωB97M-V_bond_orders": [2.12]}, {"donor": "H₂O", "B3LYP-D4_lengths_Å": [2.069, 2.074, 2.078, 2.078, 2.309], "ωB97M-V_bond_orders": [0.4, 0.4, 0.39, 0.39, 0.18]}], "ωB97M-V_charges_e": {"Ti": 1.46, "H₂O, on average": 0.22, "O": -0.54}, "most_positive_proton": {"on": "O", "ωB97M-V_charge_e": 0.457, "B3LYP-D4_bond_length_Å": 0.972}, "ωB97M-V_levels_eV": {"highest filled": -12.238, "lowest empty": -0.121}, "ωB97M-V_dipole_D": 10.23, "ωB97M-V_SMD_solvation_energy_kJ_per_mol": -983.9, "B3LYP-D4_zero_point_energy_kJ_per_mol": 331.2, "symmetry_number": 4, "searched": {"relaxations by the learned potential": 264, "constitutions ranked by DFT": 16, "forms that DFT began to relax": 6}, "other_forms": [{"form": "[Ti(OH)₂(H₂O)₄]²⁺", "spin": "singlet", "shape": "octahedral", "donors": {"H₂O": 4, "OH": 2}, "free_energy_above_it_with_no_outer_waters_kJ_per_mol": {"ωB97M-V": 10.5, "PBE0-D3(BJ)": 5.5, "r²SCAN-D4": -2.2, "LC-ωPBE-D3(BJ)": 15.5}}, {"form": "[TiO(H₂O)₆]²⁺", "spin": "singlet", "shape": "pentagonal bipyramidal", "donors": {"O": 1, "H₂O": 6}, "free_energy_above_it_with_no_outer_waters_kJ_per_mol": {"ωB97M-V": 32.3, "PBE0-D3(BJ)": 35.7, "r²SCAN-D4": 27.1, "LC-ωPBE-D3(BJ)": 39.4}}], "forms_compared_with_outer_waters": {"about": "Each is from its own search, and as DFT left it. Their free energies are by ωB97M-V and the learned potential's vibrations, and are unsure by about 10 kJ/mol. ", "forms": [{"form": "[TiO(H₂O)₅]²⁺", "spin": "singlet", "shape": "octahedral", "donors": {"H₂O": 5, "O": 1}, "free_energy_kJ_per_mol": 0}, {"form": "[Ti(OH)₂(H₂O)₄]²⁺", "spin": "singlet", "shape": "octahedral", "donors": {"H₂O": 4, "OH": 2}, "free_energy_kJ_per_mol": 2}, {"form": "[TiO(H₂O)₆]²⁺", "spin": "singlet", "shape": "pentagonal bipyramidal", "donors": {"H₂O": 6, "O": 1}, "free_energy_kJ_per_mol": 41}]}, "its_clusters_with_outer_waters": [{"hydrogen_bonds_given_to_the_outer_waters": 9, "hydrogen_bonds_taken_from_them": 2, "ωB97M-V_charge_on_them_e": 0.73, "B3LYP-D4_bonds_to_the_centre_Å": {"O": [1.625], "H₂O": [2.032, 2.038, 2.077, 2.08, 2.508]}, "ωB97M-V_chemical_potential_less_that_with_no_outer_waters_kJ_per_mol": -43.9}, {"hydrogen_bonds_given_to_the_outer_waters": 10, "hydrogen_bonds_taken_from_them": 2, "ωB97M-V_charge_on_them_e": 0.79, "B3LYP-D4_bonds_to_the_centre_Å": {"O": [1.629], "H₂O": [2.034, 2.04, 2.065, 2.065, 2.54]}, "ωB97M-V_chemical_potential_less_that_with_no_outer_waters_kJ_per_mol": -38.7}]}, {"species": "C₆H₆O₂", "spin": "singlet", "the_ligands'_movable_protons_are_on": {"phenolic O": 2}, "most_positive_proton": {"on": "O", "ωB97M-V_charge_e": 0.426, "B3LYP-D4_bond_length_Å": 0.97}, "ωB97M-V_most_negative_donor's_charge_e": -0.57, "ωB97M-V_levels_eV": {"highest filled": -8.312, "lowest empty": 1.026}, "ωB97M-V_dipole_D": 3.54, "ωB97M-V_SMD_solvation_energy_kJ_per_mol": -33.1, "B3LYP-D4_zero_point_energy_kJ_per_mol": 284.4, "symmetry_number": 1, "searched": {"relaxations by the learned potential": 132, "constitutions ranked by DFT": 1, "forms that DFT began to relax": 2}, "its_clusters_with_outer_waters": [{"hydrogen_bonds_given_to_the_outer_waters": 2, "hydrogen_bonds_taken_from_them": 3, "ωB97M-V_charge_on_them_e": 0.05, "ωB97M-V_chemical_potential_less_that_with_no_outer_waters_kJ_per_mol": 5.6}, {"hydrogen_bonds_given_to_the_outer_waters": 2, "hydrogen_bonds_taken_from_them": 3, "ωB97M-V_charge_on_them_e": 0.03, "ωB97M-V_chemical_potential_less_that_with_no_outer_waters_kJ_per_mol": 10.7}, {"hydrogen_bonds_given_to_the_outer_waters": 2, "hydrogen_bonds_taken_from_them": 3, "ωB97M-V_charge_on_them_e": 0.04, "ωB97M-V_chemical_potential_less_that_with_no_outer_waters_kJ_per_mol": 4.7}]}, {"species": "[Ti(C₆H₅O₂)(OH)(H₂O)₄]²⁺", "spin": "singlet", "coordination_number": 6, "shape": "octahedral", "opposite_each_other": ["H₂O and H₂O", "H₂O and OH", "H₂O and phenolic O of C₆H₅O₂"], "bonds_to_the_centre": [{"donor": "phenolic O of C₆H₅O₂", "B3LYP-D4_lengths_Å": [1.776], "ωB97M-V_bond_orders": [1.12]}, {"donor": "OH", "B3LYP-D4_lengths_Å": [1.783], "ωB97M-V_bond_orders": [1.19]}, {"donor": "H₂O", "B3LYP-D4_lengths_Å": [2.079, 2.082, 2.119, 2.133], "ωB97M-V_bond_orders": [0.4, 0.41, 0.34, 0.33]}], "ωB97M-V_charges_e": {"Ti": 1.52, "C₆H₅O₂": -0.14, "H₂O, on average": 0.21, "OH": -0.23}, "the_ligands'_movable_protons_are_on": {"phenolic O": 1}, "most_positive_proton": {"on": "O", "ωB97M-V_charge_e": 0.456, "B3LYP-D4_bond_length_Å": 0.973}, "ωB97M-V_levels_eV": {"highest filled": -8.719, "lowest empty": -0.762}, "ωB97M-V_dipole_D": 21.22, "ωB97M-V_SMD_solvation_energy_kJ_per_mol": -901.9, "B3LYP-D4_zero_point_energy_kJ_per_mol": 563.9, "symmetry_number": 1, "searched": {"relaxations by the learned potential": 176, "constitutions ranked by DFT": 22, "forms that DFT began to relax": 9}, "other_forms": [{"form": "[TiO(C₆H₆O₂)(H₂O)₄]²⁺", "spin": "singlet", "shape": "octahedral", "donors": {"phenolic OH of C₆H₆O₂": 1, "O": 1, "H₂O": 4}, "the_ligands'_movable_protons_are_on": {"phenolic O": 1, "phenolic O, bound to the centre": 1}, "free_energy_above_it_with_no_outer_waters_kJ_per_mol": {"ωB97M-V": 10.8, "PBE0-D3(BJ)": 21.1, "r²SCAN-D4": 34.9, "LC-ωPBE-D3(BJ)": 2.5}}], "B3LYP-D4_harmonic_wavenumbers_cm⁻¹": "31 64 69 92 128 139 158 170 177 194 209 218 231 255 268 298 324 334 342 347 351 368 392 396 404 433 441 446 482 511 546 565 577 588 622 639 671 696 749 756 772 820 825 886 899 941 973 1014 1056 1113 1151 1173 1255 1297 1312 1374 1484 1524 1575 1597 1611 1638 1644 1650 3186 3194 3203 3211 3528 3569 3719 3729 3756 3757 3770 3790 3798 3805", "B3LYP-D4_atoms_Å": "Ti 0.000 0.000 0.000; O 1.707 -1.815 -2.410; C 2.289 -2.604 -1.452; C 3.140 -3.663 -1.770; C 3.711 -4.435 -0.754; C 3.436 -4.152 0.589; C 2.587 -3.094 0.915; C 2.007 -2.318 -0.097; O 1.186 -1.302 0.232; H 3.349 -3.874 -2.822; H 4.374 -5.262 -1.018; H 3.881 -4.754 1.383; H 2.353 -2.849 1.953; O -1.551 -0.849 1.093; O -0.881 -1.177 -1.545; O 0.358 1.129 1.334; O -1.373 1.429 -0.749; O 1.274 0.767 -1.457; H -2.056 -0.295 1.713; H 0.966 1.494 -2.025; H -0.110 1.926 1.635; H -1.625 -0.881 -2.096; H -1.622 1.455 -1.688; H 1.985 -2.087 -3.301; H -0.193 -1.543 -2.141; H 1.626 0.058 -2.041; H -2.180 -1.451 0.659; H -1.298 2.352 -0.451", "forms_compared_with_outer_waters": {"about": "Each is from its own search, and as DFT left it. Their free energies are by ωB97M-V and the learned potential's vibrations, and are unsure by about 10 kJ/mol. ", "forms": [{"form": "[Ti(C₆H₅O₂)(OH)(H₂O)₄]²⁺", "spin": "singlet", "shape": "octahedral", "donors": {"phenolic O of C₆H₅O₂": 1, "H₂O": 4, "OH": 1}, "the_ligands'_movable_protons_are_on": {"phenolic O": 1}, "free_energy_kJ_per_mol": 0}, {"form": "[TiO(C₆H₆O₂)(H₂O)₄]²⁺", "spin": "singlet", "shape": "octahedral", "donors": {"phenolic OH of C₆H₆O₂": 1, "O": 1, "H₂O": 4}, "the_ligands'_movable_protons_are_on": {"phenolic O": 1, "phenolic O, bound to the centre": 1}, "free_energy_kJ_per_mol": 25}]}, "its_clusters_with_outer_waters": [{"hydrogen_bonds_given_to_the_outer_waters": 8, "hydrogen_bonds_taken_from_them": 2, "ωB97M-V_charge_on_them_e": 0.69, "B3LYP-D4_bonds_to_the_centre_Å": {"phenolic O of C₆H₅O₂": [1.798], "OH": [1.767], "H₂O": [2.016, 2.089, 2.122, 2.229]}, "ωB97M-V_chemical_potential_less_that_with_no_outer_waters_kJ_per_mol": -39.7}], "the_first_cluster's_B3LYP-D4_atoms_Å": "Ti 0.000 0.000 0.000; O 2.067 -1.551 -2.352; C 1.958 -2.744 -1.703; C 2.530 -3.920 -2.198; C 2.384 -5.125 -1.504; C 1.665 -5.166 -0.305; C 1.094 -3.996 0.200; C 1.231 -2.783 -0.489; O 0.677 -1.666 0.018; H 3.089 -3.879 -3.135; H 2.837 -6.034 -1.907; H 1.549 -6.106 0.239; H 0.529 -3.998 1.134; O -1.932 -0.516 0.259; O -0.482 -0.463 -2.126; O 0.260 0.528 1.666; O -0.657 1.932 -0.579; O 1.821 0.667 -0.778; H -2.681 0.135 0.401; H 1.869 1.589 -1.151; H -0.016 1.335 2.204; H -0.919 0.227 -2.680; H 0.063 2.553 -0.883; H 2.625 -1.603 -3.183; H 0.313 -0.795 -2.588; H 2.163 0.024 -1.440; H -2.273 -1.239 -0.367; H -1.247 2.441 0.050; O -3.986 1.144 0.468; H -4.739 0.827 0.989; H -4.291 1.191 -0.477; O -4.994 -1.509 -2.478; H -4.887 -0.527 -2.450; H -5.144 -1.723 -3.412; O -2.597 -2.327 -1.475; H -3.462 -2.076 -1.891; H -1.911 -1.977 -2.073; O 3.459 -1.300 -4.573; H 2.965 -0.479 -4.796; H 3.255 -1.925 -5.285; O -0.567 2.593 3.055; H 0.092 3.300 3.140; H -1.243 2.939 2.425; O 1.468 3.196 -1.530; H 1.408 3.450 -2.497; H 1.930 3.916 -1.074; O 1.292 3.694 -4.144; H 1.545 2.795 -4.447; H 0.343 3.768 -4.388; O -4.514 1.178 -2.181; H -5.130 1.835 -2.539; H -3.624 1.390 -2.570; O -1.974 1.619 -3.009; H -1.593 1.950 -2.168; H -1.799 2.320 -3.678; O -2.336 3.178 1.059; H -3.083 2.541 0.926; H -2.663 4.051 0.795; O -1.436 3.650 -4.823; H -1.962 4.453 -4.675; H -1.570 3.434 -5.760; O 1.797 0.959 -4.610; H 1.578 0.785 -3.679; H 1.009 0.669 -5.097"}], "run_times": ["a search by a learned potential (OrbMol-v2, with a cheap continuum), with single points by B3LYP-D4 in C-PCM water in PySCF, 3 runs (3 to 20 atoms): 18 to 161 s each on 8 vCPUs (AMD EPYC, Intel Xeon).", "relaxation of the likeliest forms by B3LYP-D4 in C-PCM water, in PySCF, 5 runs (17 to 28 atoms): 230 to 724 s each on 8 vCPUs (AMD EPYC, Intel Xeon).", "a search by a learned potential (OrbMol-v2, with a cheap continuum), with single points and forces by B3LYP-D4 in C-PCM water in PySCF, 2 runs (20 to 34 atoms): 174 to 1,653 s each on 8 vCPUs (AMD EPYC, Intel Xeon).", "relaxation of the likeliest forms by B3LYP-D4 in C-PCM water, in PySCF, 3 runs (3 to 14 atoms): 17 to 74 s each on 4 vCPUs (AMD EPYC, Intel Xeon).", "vibrations by B3LYP-D4 in C-PCM water, in PySCF, 3 runs (3 to 14 atoms): 5 to 352 s each on 4 vCPUs (AMD EPYC).", "def2-TZVPD single points in PySCF, in four functionals in SMD water, and in ωB97M-V also in C-PCM and a vacuum, 15 runs (3 to 20 atoms): 11 to 858 s each on 4 vCPUs (AMD EPYC).", "vibrations by B3LYP-D4 in C-PCM water, in PySCF, 13 runs (17 to 31 atoms): 204 to 1,782 s each on 16 vCPUs (AMD EPYC, Intel Xeon).", "a search for forms with more bound waters by a learned potential (OrbMol-v2, with a cheap continuum), with single points by B3LYP-D4 in C-PCM water in PySCF, 4 runs (20 to 31 atoms): 45 to 237 s each on 8 vCPUs (AMD EPYC).", "a search of outer waters by a learned potential (OrbMol-v2, with a cheap continuum), 16 runs (50 to 64 atoms): 679 to 1,732 s each on 32 vCPUs (AMD EPYC, Intel Xeon).", "relaxation with outer waters by B3LYP-D4 in C-PCM water, in PySCF, 20 runs (50 to 56 atoms): 469 to 1,693 s each on 16 vCPUs (AMD EPYC, Intel Xeon).", "a search of outer waters by a learned potential (OrbMol-v2, with a cheap continuum), with a closed-shell stand-in for the centre, 12 runs (53 to 64 atoms): 1,291 to 2,514 s each on 32 vCPUs (AMD EPYC).", "def2-TZVPD single points in PySCF, in three functionals in SMD water, 12 runs (50 to 56 atoms): 753 to 1,744 s each on 16 vCPUs (AMD EPYC, Intel Xeon).", "vibrations with outer waters by B3LYP-D4 in C-PCM water, in PySCF, 22 runs (50 to 64 atoms): 1,084 to 3,840 s each on 32 vCPUs (AMD EPYC, Intel Xeon).", "relaxation of the likeliest forms by B3LYP-D4 in C-PCM water, in PySCF, 2 runs (31 atoms): 870 to 1,100 s each on 16 vCPUs (AMD EPYC).", "def2-TZVPD single points in PySCF, in four functionals in SMD water, and in ωB97M-V also in C-PCM and a vacuum, 8 runs (28 to 31 atoms): 855 to 1,279 s each on 8 vCPUs (AMD EPYC).", "relaxation with outer waters by B3LYP-D4 in C-PCM water, in PySCF, 8 runs (64 atoms): 656 to 3,218 s each on 32 vCPUs (AMD EPYC, Intel Xeon).", "def2-TZVPD single points in PySCF, in three functionals in SMD water, 4 runs (64 atoms): 1,444 to 2,660 s each on 32 vCPUs (AMD EPYC).", "a search by a learned potential (OrbMol-v2, with a cheap continuum), with single points by B3LYP-D4 in C-PCM water in PySCF, 2 runs (14 to 20 atoms): 150 to 185 s each on 16 vCPUs (AMD EPYC).", "a search by a learned potential (OrbMol-v2, with a cheap continuum), with single points and forces by B3LYP-D4 in C-PCM water in PySCF, 2 runs (23 to 31 atoms): 217 to 1,313 s each on 16 vCPUs (AMD EPYC, Intel Xeon)."]}